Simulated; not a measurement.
{"formula": "Sc2RuCu", "space_group": "Fm-3m", "property": "plasma frequency and Fermi velocity", "method": {"name": "r²SCAN", "program": "The DFT code and BoltzTraP2 26.3.1", "known_error": "In our tests on 28 metals, its plasma frequencies missed the measured ones by 13% in the median and were mostly too high, most of all in the magnets Fe and FeSn, at 1.7 and 2.6 times the measured."}, "notes": ["BoltzTraP2 interpolated the bands from 256 irreducible k-points. The sums over the Fermi surface are at 300 K, without spin–orbit coupling. The plasma frequency is Drude's, unscreened. All electrons are taken to have one mean free path λ, which isn't calculated. Correlations that make electrons heavier are left out."], "structure": {"cell": {"a": 6.419}, "sites": [["Sc", "8c", 0.25, 0.25, 0.25], ["Ru", "4a", 0, 0, 0], ["Cu", "4b", 0.5, 0.5, 0.5]], "relaxed_in": "r²SCAN", "starting_structure": "a calculated one from the Open Quantum Materials Database"}, "values": {"plasma_frequency_eV": 5.43, "rms_fermi_velocity_1e5_m_per_s": 5.79, "resistivity_times_mean_free_path_1e-16_ohm_m2": 9.89}, "ground_state": {"method": "r²SCAN", "program": "dft", "energy_above_hull_meV_per_atom": 15, "magnetic_order": "none"}, "notes_on_the_results": {"notes": ["On their own k-mesh, these sums have 0.56 states per eV and atom at the Fermi level.", "The remaining notes are on the crystal's structure and ground state.", "The crystal lies 15 meV per atom above another structure of this formula, one from OQMD in space group P4/mmm."]}, "run_times": {"this_property": ["r²SCAN single point with band energies, 5 runs (4 atoms, 9×9×9 k-mesh): from 6 s (bands at 47 k-points) to 12 s (bands at 320 k-points) on 4 vCPUs (AMD EPYC), summing to 47 s.", "BoltzTraP2, band interpolation and Boltzmann transport, 3 runs (4 atoms, 3 bands): from 7 s (120 irreducible k-points) to 8 s (47 irreducible k-points) on 4 vCPUs (Intel Xeon), summing to 22 s.", "Together these used 4.6 vCPU-minutes."]}}